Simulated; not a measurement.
{"formula": "C16H18FNO2", "space_group": "C2", "property": "spin–orbit splittings at the band edges", "method": {"name": "r²SCAN with spin–orbit coupling", "program": "dft", "known_error": "In our tests on 11 semiconductors with no atom heavier than tellurium, r²SCAN's split-off energies were typically 5% under the measured ones (in Carrier and Wei, arXiv:cond-mat/0403409), while its gaps are usually too narrow, and its spin splittings have had only one test against measurement (Sakano et al., arXiv:1205.3005)."}, "notes": ["The bands, and so the gap, were made self-consistent with spin–orbit coupling, with no atom moved.", "Coordinates of k are in the reciprocal axes of the conventional cell.", "The remaining notes are on the crystal's structure and ground state.", "In a crystal of molecules, the gap in r²SCAN+rVV10 was typically 35 to 45% narrower than by G₀W₀ in our tests."], "caution": "The crystal's structure or ground state is in some doubt; see the notes after the results.", "values": {"r²SCAN_gap_without_the_coupling_eV": 4.16, "r²SCAN_gap_with_the_coupling_eV": 4.16, "valence_top_at": "zone-boundary point k = (1, 0, 0)", "conduction_bottom_at": "zone-boundary point k = (0.5, 0.5, 0)", "valence_spin_splitting_meV": 0, "valence_spin_splitting_coefficient_α_eV_Å": "under 0.05", "conduction_spin_splitting_meV": 0, "conduction_spin_splitting_coefficient_α_eV_Å": "under 0.05"}, "structure": {"cell": {"a": 20.568, "b": 6.204, "c": 11.17, "beta": 93.62}, "sites": [["C", "4c", 0.0066, 0.0552, 0.2717], ["C", "4c", 0.0048, 0.9047, 0.8195], ["C", "4c", 0.0213, 0.6984, 0.1932], ["C", "4c", 0.045, 1, 0.3741], ["C", "4c", 0.0594, 0.6437, 0.296], ["C", "4c", 0.0722, 0.7948, 0.387], ["C", "4c", 0.1024, 0.5391, 0.5617], ["C", "4c", 0.1183, 0.743, 0.4941], ["C", "4c", 0.1239, 0.3947, 0.927], ["C", "4c", 0.1477, 0.5995, 0.9518], ["C", "4c", 0.1575, 0.2446, 0.8636], ["C", "4c", 0.1887, 0.065, 0.1871], ["C", "4c", 0.2082, 0.6538, 0.912], ["C", "4c", 0.1965, 0.2196, 0.2934], ["C", "4c", 0.2184, 0.3009, 0.8259], ["C", "4c", 0.2446, 0.5046, 0.8506], ["H", "4c", 0.0125, 0.5797, 0.1229], ["H", "4c", 0.0139, 0.216, 0.7377], ["H", "4c", 0.0333, 0.9493, 0.9006], ["H", "4c", 0.0547, 0.1179, 0.4446], ["H", "4c", 0.0525, 0.5458, 0.5892], ["H", "4c", 0.0808, 0.4844, 0.303], ["H", "4c", 0.1083, 0.3972, 0.5056], ["H", "4c", 0.1193, 0.8808, 0.5553], ["H", "4c", 0.1202, 0.7104, 0.0039], ["H", "4c", 0.1372, 0.0855, 0.8465], ["H", "4c", 0.1352, 0.5215, 0.642], ["H", "4c", 0.1624, -0.0792, 0.2126], ["H", "4c", 0.1609, 0.1457, 0.1138], ["H", "4c", 0.1883, 0.6013, 0.3872], ["H", "4c", 0.1981, 0.8745, 0.415], ["H", "4c", 0.2284, 0.8124, 0.9313], ["H", "4c", 0.2209, 0.6928, 0.5199], ["H", "4c", 0.2466, 0.1807, 0.7815], ["O", "4c", 0.2087, 0.1362, 0.3963], ["O", "4c", 0.1929, 0.4173, 0.2733], ["N", "4c", 0.1856, 0.7246, 0.4512], ["F", "4c", 0.0658, 0.3369, 0.9686]], "relaxed_in": "r²SCAN+rVV10", "starting_structure": "a measured one from the Crystallography Open Database"}, "ground_state": {"method": "r²SCAN+rVV10", "program": "dft", "energy_above_hull_meV_per_atom": 165, "magnetic_order": "none"}, "notes_on_the_results": {"notes": ["Without the coupling, neither edge is a threefold level that lies clear of the other bands, so no split-off energy is given.", "Spins at the valence edge: the band's two branches lie within 1 meV of each other. Near the zone-boundary point k = (1, 0, 0) they have no splitting that is linear in k, or one with a coefficient under 0.05 eV Å.", "Spins at the conduction edge: the band's two branches lie within 1 meV of each other. Near the zone-boundary point k = (0.5, 0.5, 0) they have no splitting that is linear in k, or one with a coefficient under 0.05 eV Å.", "The remaining notes are on the crystal's structure and ground state.", "The crystal's relaxation moved far from the starting structure.", "Its volume ends 10% smaller and its cell's c ends 10% shorter than in the measured structure from which it began. The calculation leaves out thermal and zero-point expansion."]}, "run_times": {"this_property": ["r²SCAN single point, 2 runs (76 atoms): 10 s (15 k-points) and 22 s (60 k-points) on 16 vCPUs (AMD EPYC).", "r²SCAN single point with band energies, 2 runs (76 atoms, 15 k-points): 22 s (bands at 30 k-points) and 28 s (bands at 21 k-points) on 16 vCPUs (AMD EPYC).", "r²SCAN+SOC single point with band energies (76 atoms, 15 k-points, with a search for the band edges over many further k-points): 2.4 min on 16 vCPUs (AMD EPYC).", "Together these used 59 vCPU-minutes."]}}